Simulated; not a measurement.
{"formula": "MgSnGe2O6", "space_group": "C2/c", "property": "refractive index and optical absorption", "method": {"name": "r²SCAN by independent particles, moved to HSE06's gap, without excitons, local fields, phonons or spin–orbit coupling", "program": "dft", "known_error": "In our tests on 54 crystals with direct gaps over 1.2 eV, it missed the refractive index measured below the gap by 3% on average, while Abbe numbers were about a quarter too high, and absorption near the edge was often only half the measured."}, "notes": ["The onsets share the error of HSE06's gap. In our tests on 31 oxides and halides of Zn, Cd, Ga, In, Ge, Sn or Sb, HSE06's gap was nearly always narrower than the measured one, by 0.55 eV on average.", "Coordinates of k are in the reciprocal axes of the conventional cell.", "The remaining notes are on the crystal's structure and ground state.", "The gap in r²SCAN is typically 20 to 30% too narrow, by our tests."], "values": {"refractive_index_at_long_wavelengths": 1.89, "electronic_permittivity": 3.56, "refractive_index_at_589_nm": 1.95, "refractive_index_at_589_nm_by_polarisation": {"along b": 1.92, "at 26° from a": 1.94, "at 45° from c": 1.99}, "birefringence_at_long_wavelengths": 0.071, "birefringence_at_589_nm": 0.076, "abbe_number": 17, "onset_of_direct_absorption_at_1_per_μm_eV": 3.22, "onset_above_band_gap_eV": 0.17, "onset_of_direct_absorption_at_10_per_μm_eV": 3.81, "direct_absorption_at_589_nm_per_μm": 0, "efficiency_of_an_ideal_solar_cell_0.5_μm_thick_by_direct_absorption_percent": 2.5}, "structure": {"cell": {"a": 10.766, "b": 9.971, "c": 5.628, "beta": 108.81}, "sites": [["Mg", "4e", 0, 0.2109, 0.25], ["Sn", "4e", 0, 0.6352, 0.25], ["Ge", "8f", 0.2193, 0.0968, 0.7034], ["O", "8f", 0.0884, 0.2084, 0.6151], ["O", "8f", 0.1333, 0.3243, 0.1586], ["O", "8f", 0.1862, 0.0334, 0.3892]], "relaxed_in": "r²SCAN", "starting_structure": "a calculated one from the Alexandria database"}, "ground_state": {"method": "r²SCAN", "program": "dft", "energy_above_hull_meV_per_atom": 109, "magnetic_order": "none"}, "notes_on_the_results": {"notes": ["Every transition is moved up by 0.64 eV, which makes the least direct gap 3.16 eV, as in HSE06. The band gap in HSE06 is 3.05 eV, and without phonons nothing is absorbed between the two.", "The transition across r²SCAN's least direct gap, at a point near k = (0.68, 0.01, 0.01), is weak: its Kane energy 2|p|²/m is 0.19 eV, as a mean over polarisations. The first transition at that point whose mean Kane energy is 1 eV or more lies 1.54 eV higher.", "Some polarisation reaches 1 per μm at 3.16 eV, and at 3.52 eV all of them do, a spread of 0.35 eV. The first polarisation lies along b and the last at 50° from a, 90° apart.", "Up to 10 eV, the mean ε₂, smoothed by 0.1 eV, has peaks of 2.4 at 4.7 eV and 3.6 at 7.2 eV.", "Sunlight (AM1.5G) offers 1.6 mA/cm² above the band gap of 3.05 eV, of which a film 500 nm thick on a mirror, with no reflection at its front, absorbs 1.0 by direct transitions. With only the radiative loss of a perfect absorber with that gap, a film's efficiency would be 2.5%."]}, "run_times": {"this_property": ["HSE06 single point with band energies (20 atoms, 36 k-points, bands at 5 k-points): 29 s on 16 vCPUs (AMD EPYC).", "r²SCAN single point with independent-particle optics (20 atoms, 60 k-points, 30-point k-mesh for the optics, 149 bands, k·p interpolation between the k-points): 64 s on 4 vCPUs (AMD EPYC).", "r²SCAN single point with independent-particle optics (20 atoms, 60 k-points, 1 k-point for the optics, 32 empty bands): 27 s on 4 vCPUs (AMD EPYC).", "Together these used 14 vCPU-minutes."]}}